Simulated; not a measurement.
{"formula": "C16H11N2OP", "space_group": "P-1", "property": "spin–orbit splittings at the band edges", "method": {"name": "r²SCAN with spin–orbit coupling", "program": "dft", "known_error": "In our tests on 11 semiconductors with no atom heavier than tellurium, r²SCAN's split-off energies were typically 5% under the measured ones (in Carrier and Wei, arXiv:cond-mat/0403409), while its gaps are usually too narrow, and its spin splittings have had only one test against measurement (Sakano et al., arXiv:1205.3005)."}, "notes": ["The bands, and so the gap, were made self-consistent with spin–orbit coupling, with no atom moved.", "The crystal has an inversion, which with time reversal keeps every level twofold, so no band's spins are split.", "Coordinates of k are in the reciprocal axes of the conventional cell.", "The remaining notes are on the crystal's structure and ground state.", "In a crystal of molecules, the gap in r²SCAN+rVV10 was typically 35 to 45% narrower than by G₀W₀ in our tests."], "structure": {"cell": {"a": 7.412, "b": 9.492, "c": 9.884, "alpha": 88.56, "beta": 72.66, "gamma": 68.55}, "sites": [["C", "2i", 0.0021, 0.2005, 0.0414], ["C", "2i", 0.0861, 0.6764, 0.0286], ["C", "2i", 0.1302, 0.1402, 0.5274], ["C", "2i", 0.1449, 0.2775, 0.4848], ["C", "2i", 0.1856, 0.6716, 0.7374], ["C", "2i", 0.2295, 0.5448, 0.9459], ["C", "2i", 0.2231, 0.0655, 0.6258], ["C", "2i", 0.2526, 0.3408, 0.5398], ["C", "2i", 0.2791, 0.542, 0.7972], ["C", "2i", 0.3374, 0.3727, 0.1341], ["C", "2i", 0.3292, 0.1292, 0.6834], ["C", "2i", 0.3451, 0.4029, 0.995], ["C", "2i", 0.3439, 0.267, 0.6407], ["C", "2i", 0.3978, 0.848, 0.0835], ["C", "2i", 0.4659, 0.2303, 0.1551], ["C", "2i", 0.4807, 0.2901, 0.8838], ["H", "2i", 0.0436, 0.6856, 0.1438], ["H", "2i", 0.0435, 0.0939, 0.4838], ["H", "2i", 0.0707, 0.3353, 0.4088], ["H", "2i", 0.117, 0.0956, 0.9809], ["H", "2i", 0.2256, 0.6751, 0.6225], ["H", "2i", 0.208, 0.9601, 0.6613], ["H", "2i", 0.24, 0.4569, 0.2237], ["H", "2i", 0.2664, 0.4466, 0.5037], ["H", "2i", 0.2884, 0.9381, 0.1658], ["H", "2i", 0.3951, 0.073, 0.7639], ["H", "2i", 0.4658, 0.2024, 0.2623], ["P", "2i", 0.471, 0.3598, 0.7133], ["O", "2i", 0.336, 0.6381, 0.3883], ["N", "2i", 0.0454, 0.7987, 0.8168], ["N", "2i", 0.4057, 0.8779, 0.9493]], "relaxed_in": "r²SCAN+rVV10", "starting_structure": "a measured one from the Crystallography Open Database"}, "values": {"r²SCAN_gap_without_the_coupling_eV": 3.0, "r²SCAN_gap_with_the_coupling_eV": 3.0, "valence_top_at": "near k = (0.5, 0, 0.33)", "conduction_bottom_at": "zone-boundary point k = (0.5, 0, 0)", "valence_spin_splitting_meV": 0, "valence_spin_splitting_coefficient_α_eV_Å": 0, "conduction_spin_splitting_meV": 0, "conduction_spin_splitting_coefficient_α_eV_Å": 0}, "ground_state": {"method": "r²SCAN+rVV10", "program": "dft", "energy_above_hull_meV_per_atom": 241, "magnetic_order": "none"}, "notes_on_the_results": {"notes": ["Without the coupling, neither edge is a threefold level that lies clear of the other bands, so no split-off energy is given.", "The remaining notes are on the crystal's structure and ground state.", "Its volume ends 6% smaller than in the measured structure from which it began. The calculation leaves out thermal and zero-point expansion."]}, "run_times": {"this_property": ["r²SCAN single point, 2 runs (62 atoms): 9 s (18 k-points) and 22 s (75 k-points) on 16 vCPUs (AMD EPYC).", "r²SCAN single point with band energies, 3 runs (62 atoms, 18 k-points): from 13 s (bands at 15 k-points) to 26 s (bands at 78 k-points) on 16 vCPUs (AMD EPYC), summing to 59 s.", "r²SCAN+SOC single point with band energies (62 atoms, 18 k-points, with a search for the band edges over many further k-points): 30 s on 16 vCPUs (AMD EPYC).", "Together these used 32 vCPU-minutes."]}}